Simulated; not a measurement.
{"formula": "LuOsH5", "space_group": "Cmcm", "property": "relaxed structure and formation energy", "method": {"name": "r²SCAN", "program": "dft", "known_error": "On compounds other than oxides and halides in our tests, it missed measured formation enthalpies by 0.06 eV per atom and volumes by 1.6% on average. Its competing phases and elements may have used any of our builds. Put on one zero, their energies agreed within 0.13 meV per atom in nine of ten, but about one magnetic run in fifty ended in another state."}, "notes": ["A learned potential took the relaxation's first steps, and DFT finished it. No distortion of lower symmetry was looked for, except any that an order of spins or orbitals brings, so the crystal may be unstable against one.", "The values with spin–orbit coupling rest on a further run, with no atom moved. All the others leave it out.", "The hull is built from a list of measured and predicted phases of these elements, in the same method. Most of those were relaxed by a learned potential and then loosely by DFT, which in a few left the potential's cell as it was.", "In our tests the cohesive energies of 22 transition metals missed by 0.4 eV per atom on average, and a compound carries its elements' errors in proportion.", "The formation energy leaves out zero-point energy, which matters with so much hydrogen.", "A label such as H1 counts that element's sites, in the structure's order.", "The formation energy is relative to hcp Lu (ferromagnetic in r²SCAN, unlike the real metal; the moments lower that metal by about 25 meV per Lu atom), hcp Os and H₂ molecules.", "Our list of phases has no other structure of this formula, so none was compared.", "The gap in r²SCAN is typically 20 to 30% too narrow, by our tests.", "With spin–orbit coupling a gap in r²SCAN is usually too narrow, so it needn't be nearer the real one than the gap without."], "values": {"formation_energy_eV_per_atom": -0.451, "energy_above_hull_meV_per_atom": 0, "cohesive_energy_eV_per_atom": 3.9, "band_gap_eV": 1.78, "gap_is_direct": false, "least_direct_gap_eV": 1.92, "density_g_per_cm3": 10.58, "volume_Å3_per_atom": 8.3, "magnetic_order": "none", "formation_energy_with_spin_orbit_eV_per_atom": -0.444, "band_gap_with_spin_orbit_eV": 1.66, "least_direct_gap_with_spin_orbit_eV": 1.81, "dimensions_of_bonding": 3, "is_polar": false, "nearest_neighbours_Å": {"Os–H": 1.68, "Lu–H": 2.22}, "neighbours": {"Lu": "14 H (10 at 2.22 to 2.39 and 4 at 2.93 Å) and 6 Os (2 at 3.08 and 4 at 3.13 Å)", "Os": "6 H (4 at 1.68 and 2 at 1.78 Å), 2 Os at 3.02 Å and 6 Lu (2 at 3.08 and 4 at 3.13 Å) [OsH₆ octahedron, angles 82 to 98°]", "H1": "2 Os at 1.78 Å (116° apart) and 2 Lu at 2.39 Å", "H2": "1 Os at 1.68 Å and 3 Lu (1 at 2.22, 1 at 2.34 and 1 at 2.93 Å)"}, "lowest_mixture_of_other_formulas": [{"formula": "LuH3", "space_group": "P-3c1", "share_of_atoms": 0.571, "formation_energy_eV_per_atom": -0.685, "structure_is_from": "the Materials Project"}, {"formula": "H2", "share_of_atoms": 0.286}, {"formula": "Os", "share_of_atoms": 0.143}], "energy_above_that_mixture_meV_per_atom": -59}, "structure": {"cell": {"a": 4.672, "b": 8.231, "c": 6.041}, "sites": [["Lu", "4c", 0, 0.3267, 0.25], ["Os", "4a", 0, 0, 0], ["H", "4c", 0, 0.8849, 0.25], ["H", "16h", 0.2322, 0.3718, 0.5644]], "relaxed_in": "r²SCAN", "before_relaxation": {"source": "a guess, made by putting other elements into another crystal's structure, and relaxing or resizing it with learned potentials", "space_group": "Cmcm", "cell": {"a": 4.686, "b": 8.155, "c": 6.038}, "sites": [["Lu", "4c", 0, 0.3308, 0.25], ["Os", "4a", 0, 0, 0], ["H", "4c", 0, 0.885, 0.25], ["H", "16h", 0.235, 0.3702, 0.5645]]}}, "notes_on_the_results": {"notes": ["Through its 14 H, Lu shares faces with 2 Lu and 4 Os, edges with 8 Lu and 2 Os, and corners with 2 Lu. Through its 6 H, Os shares faces with 4 Lu, edges with 2 Lu, and corners with 2 Os (Os–H–Os 116°).", "The relaxed crystal is itself among the listed phases, one built by analogy with a form of TmOsH₅.", "No moments survive from a start with parallel spins.", "The band gap is indirect, from the zone-boundary point k = (0.5, 0.5, 0) to a point near k = (0.21, 0.01, 0.3). The least direct gap lies at a point near k = (0, 0, 0.27). Here k is in the reciprocal axes of the conventional cell."]}, "run_times": {"relaxation_and_ground_state": ["The learned potential PET-MAD, first guess at the structure, which DFT may not use (14 atoms): 10 s on 4 vCPUs (Intel Xeon).", "r²SCAN single point, 3 runs (14 atoms): from 7 s (72 k-points) to 20 s (90 k-points, spin-polarised) on 4 vCPUs (Intel Xeon), summing to 40 s.", "r²SCAN relaxation (14 atoms, 90 k-points, 7 steps): 16 s on 4 vCPUs (Intel Xeon).", "r²SCAN single point with band energies, 3 runs (14 atoms, 90 k-points): from 9 s (bands at 43 k-points) to 13 s (bands at 107 k-points) on 4 vCPUs (Intel Xeon), summing to 32 s.", "r²SCAN+SOC single point with band energies, 2 runs (14 atoms, 72 k-points): 9 s (with a search for the band edges over many further k-points) and 12 s (bands at 14 k-points) on 16 vCPUs.", "Together these used 12 vCPU-minutes."]}}